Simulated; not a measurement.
{"formula": "Hf3Pt12Ga", "space_group": "P4/mmm", "property": "optical response and colour of a metal", "method": {"name": "r²SCAN", "program": "dft", "known_error": "In our tests on 21 metals, its reflectance near 633 nm missed the measured one by 4 percentage points in the median, but by 19 to 28 in copper, TiN and AuAl₂, and in an earlier test by 38 in VN."}, "notes": ["The spectrum is that of independent particles, without local fields or spin–orbit coupling. The free electrons' damping isn't calculated, but taken as 0.1 eV. The transitions between bands are smeared by 0.1 eV, and their lifetimes, which would smooth peaks and dips, are left out.", "A reflectance is a flat surface's at normal incidence, and the colour is that of its mirror reflection in daylight. They and ε are means over polarisations. The film is free-standing and has that mean ε, and the sunlight is AM1.5G. The sphere is far smaller than the wavelength, and a value for a range is a mean over photon energy. The dip is the lowest clear local minimum from 390 to 750 nm, and its place is only rough.", "The lowest plasmon is taken as the first energy at which ε₁ rises through zero with an ε₂ under 2, or under 5 if that zero is sharp. The strongest peak of energy loss can lie far higher. Over 8 eV ε₁ often grazes zero, so the plasmon can be many eV wide, and another zero could have counted. Its energy hasn't been tested against measurement."], "structure": {"cell": {"a": 3.989, "c": 15.892}, "sites": [["Hf", "1a", 0, 0, 0], ["Hf", "2g", 0, 0, 0.255], ["Pt", "1c", 0.5, 0.5, 0], ["Pt", "1d", 0.5, 0.5, 0.5], ["Pt", "2h", 0.5, 0.5, 0.2521], ["Pt", "4i", 0, 0.5, 0.1262], ["Pt", "4i", 0, 0.5, 0.3775], ["Ga", "1b", 0, 0, 0.5]], "relaxed_in": "r²SCAN", "starting_structure": "a calculated one from the Alexandria database"}, "values": {"unscreened_plasma_energy_of_free_electrons_eV": 2.59, "least_unscreened_plasma_energy_over_polarisations_eV": 2.36, "polarisation_of_plasmon_and_onset": "across c", "lowest_plasmon_eV": 13.43, "interband_onset_eV": null, "reflectance_percent": {"450 nm": 59, "550 nm": 57, "633 nm": 61, "650 nm": 60}, "permittivity_at_633_nm": {"ε1": 16, "ε2": 41}, "dip_in_reflectance": {"wavelength_nm": 510, "reflectance_percent": 53}, "interband_ε2": {"0.5 eV": 20, "0.75 eV": 20, "1 eV": 17, "1.25 eV": 19, "1.5 eV": 22, "2 eV": 40, "3 eV": 24, "5 eV": 11}, "colour_CIELAB": {"L*": 81, "a*": 4, "b*": -1, "C*": 4}, "sunlight_absorbed_by_an_opaque_piece_percent": 45, "daylight_through_a_10_nm_film_percent": 13, "width_of_hyperbolic_range_eV": 0.0, "absorption_of_a_small_sphere_in_water_um2_per_um3": {"400 to 700 nm": 7.9, "700 to 1350 nm": 2.1}, "mean_interband_ε2_from_800_to_2500_nm": 20}, "ground_state": {"method": "r²SCAN", "program": "dft", "energy_above_hull_meV_per_atom": 0, "magnetic_order": "none"}, "notes_on_the_results": {"notes": ["The free electrons' plasma energy is 2.59 eV (2.7 across c and 2.4 along c). The plasmon is given for light polarised across c, where the crystal conducts best. That polarisation's ε₁ first rises through zero at 0.42 eV, but with an ε₂ of 26 that is too damped to count as a plasmon. The lowest zero that is sharp, or has little loss, is the plasmon at 13.43 eV.", "Up to 8 eV, the mean ε₂ of the transitions between bands has local peaks of 41 at 1.9 eV and 32 at 2.7 eV. For light polarised across c, the ε₂ of the transitions between bands is already over 1 at 0.3 eV, the lowest energy that is looked at, so no onset is given. A clear window, in which it stays under 1 just above the plasmon, is looked for only where the plasmon lies under 5 eV.", "At 633 nm, depending on the polarisation, it reflects 60% across c and 63% along c, a contrast of 3 points.", "The absorption of a small sphere of it in water has no strong, clear peak between 0.5 and 5 eV, but rises to 49 μm² per μm³ by 5 eV. The sphere's plasmon needs ε₁ near −3.5 and a small ε₂.", "From 2.83 eV to 3.11 eV, ε₁ is negative for one polarisation and positive for another, and that is the widest of several such stretches. But to count as hyperbolic it has to be larger in size than ε₂ in both, and no such range is 0.05 eV wide. Within that stretch it comes nearest at 3.00 eV, where ε is −3.0 + 24i across c and 1.5 + 25i along c."]}, "run_times": {"this_property": ["r²SCAN single point with independent-particle optics (16 atoms, 256 k-points, 128-point k-mesh for the optics, 307 bands, k·p interpolation between the k-points): 5.1 min on 4 vCPUs (AMD EPYC)."]}}